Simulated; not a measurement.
{"formula": "HgAlCl4", "space_group": "P-1", "property": "electric field gradients and quadrupole couplings", "method": {"name": "r²SCAN+rVV10", "program": "dft", "known_error": "These runs use's own PAW data, which differ from the ground state's."}, "notes": ["The gradients are for atoms at rest. Vzz is the tensor's principal value of largest size. A coupling is the size of eQVzz/h, for the isotope's tabulated quadrupole moment Q (Stone, IAEA, INDC(NDS)-0833, 2021). A site's number counts its element's sites in the structure's order.", "Spin–orbit coupling is left out, which can move the gradients at and beside Hg. In our tests it moved some heavy elements' by next to nothing, and Bi's in Bi₂Se₃ by over half.", "We haven't compared a gradient at Hg with measurement, so the known error doesn't cover it.", "The remaining notes are on the crystal's structure and ground state.", "In a crystal of molecules, the gap in r²SCAN+rVV10 was typically 35 to 45% narrower than by G₀W₀ in our tests."], "structure": {"cell": {"a": 6.329, "b": 6.375, "c": 9.142, "alpha": 97.66, "beta": 94.66, "gamma": 118.51}, "sites": [["Hg", "2i", 0.1409, 0.0487, 0.123], ["Al", "2i", 0.222, 0.566, 0.7509], ["Cl", "2i", 0.11, 0.4428, 0.3248], ["Cl", "2i", 0.1967, 0.2228, 0.6746], ["Cl", "2i", 0.3246, 0.6654, 0.9894], ["Cl", "2i", 0.4781, 0.1489, 0.3358]], "relaxed_in": "r²SCAN+rVV10", "starting_structure": "a guess, made by putting other elements into another crystal's structure, and relaxing or resizing it with learned potentials"}, "values": {"sites": {"Hg": {"Vzz_1e21_V_per_m2": -39.0, "asymmetry": 0.26, "Vzz_axis": "along its bonds to Cl and Hg", "isotope": "201Hg", "quadrupole_coupling_size_MHz": 365, "highest_NQR_line_MHz": 184}, "Al": {"Vzz_1e21_V_per_m2": 1.43, "asymmetry": 0.18, "isotope": "27Al", "quadrupole_coupling_size_MHz": 5.06, "highest_NQR_line_MHz": 1.51}, "Cl1": {"Vzz_1e21_V_per_m2": 11.2, "asymmetry": 0.42, "isotope": "35Cl", "quadrupole_coupling_size_MHz": 22.1, "highest_NQR_line_MHz": 11.4}, "Cl2": {"Vzz_1e21_V_per_m2": 10.7, "asymmetry": 0.65, "isotope": "35Cl", "quadrupole_coupling_size_MHz": 21.1, "highest_NQR_line_MHz": 11.2}, "Cl3": {"Vzz_1e21_V_per_m2": 10.8, "asymmetry": 0.15, "isotope": "35Cl", "quadrupole_coupling_size_MHz": 21.4, "highest_NQR_line_MHz": 10.8}, "Cl4": {"Vzz_1e21_V_per_m2": -13.2, "asymmetry": 0.49, "isotope": "35Cl", "quadrupole_coupling_size_MHz": 26.2, "highest_NQR_line_MHz": 13.6}}}, "ground_state": {"method": "r²SCAN+rVV10", "program": "dft", "energy_above_hull_meV_per_atom": 2, "magnetic_order": "none"}, "run_times": {"this_property": ["r²SCAN+rVV10 single point with electric field gradients (12 atoms, 144 k-points): 62 s on 4 vCPUs (Intel Xeon)."]}}